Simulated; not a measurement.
{"property": "migration barrier of a dopant or an impurity", "host": "GeO2", "host_structure": "rutile", "guest": "N", "defect": "interstitial N", "charge": -1, "unpaired_electrons": 0, "choice_of_charge": "A rough first look in r²SCAN tried the charges +3, +1, −1 and −3, and set aside −3, for which it had no lowest form that held its carriers. This one was taken as the lowest of the rest over part of the gap. It needn't be the stable one at a given Fermi level.", "definition": "The highest point of the lowest path that was found on which the guest can travel without end in at least one direction, counted from the defect's lowest form (a form is a relaxed local minimum), at a fixed charge and spin. As for diffusion in equilibrium, the path needn't pass through that form, though a guest that starts there has to get out of it first. The guest may take a host atom's site while that atom stays beside it (within 3.3 Å for the lowest form, unless the path has a lower one, and about 4.7 Å on the way, or 0.3 Å more in the larger cell). It leaves out the energy to form the defect, and any trapping at others.", "method": "Plane-wave PAW DFT in our DFT code, on the host's r²SCAN lattice, with the supercell fixed and all atoms free. Forms were relaxed from many starts and joined by climbing-image elastic bands, in r²SCAN at 420 eV, in 96 sites with one mean-value k-point. The search then went on from its low forms and hops in 288 sites with one mean-value k-point. In all it took 125 relaxations and 80 bands in r²SCAN. r²SCAN's barrier is from single points on the deciding structures, at 520 eV with 2×2×2 k-points. HSE06's adds to each of those the change from r²SCAN to HSE06 in the 96-site cell, where both relaxed the forms and the bands. HSE06 had no search of its own. The barrier has no spin polarisation. Single points at 420 eV, with the searches' k-points, then tested the lowest form and the highest saddle against r²SCAN's triplet and, if that lay under 2.5 eV above, against a start with opposite spins. Warnings about magnetism can come from those. A charged cell has a uniform background, and no correction, which would nearly cancel in a barrier. There is no zero-point, thermal, spin–orbit or added dispersion term.", "known_errors": "Against measured barriers of interstitials, r²SCAN missed 13 in covalent semiconductors, mostly silicon, by 0.11 eV on average (at worst 0.75 too low); 5 of H, Li and He in TiO₂, SnO₂ and In₂O₃ by 0.42 eV on average (at worst 1.15 too low); and 10 loosely measured ones, most in nitrides, by 0.43 eV on average (at worst 1.15 too low). HSE06 did about as well. None was of a halogen or in HfO₂, ZrO₂ or Al₂O₃, and a measured barrier can include trapping or be along a harder direction. The search can miss a lower form or path. A second one, with other random starts and twice the effort, moved 3 of 97 barriers by over 0.1 eV. VASP, on the same structures, came within 0.02 eV of 18 r²SCAN barriers of closed-shell defects in hosts with a gap, on average, and 0.11 at worst.", "migration_barrier_eV": {"r2SCAN": 2.11, "HSE06": 2.31}, "r2SCAN_barrier_is_for_travel": "in all three dimensions", "directions": {"about": "These are r²SCAN's as relaxed, and those by extent count from form A. Directions and planes are in the conventional cell, and stand for their equivalents, which together may span more dimensions than one path does. All but the lowest had a lighter search, and so are upper bounds.", "r2SCAN_barriers_by_extent_of_travel_eV": {"in all three dimensions": 2.11}}, "path": {"about": "Structures and energies here are r²SCAN's as relaxed, before the final single points, and energies count from form A. A letter stands for all of a form's copies by symmetry, and a hop may be taken either way. Up to five of the lowest forms are listed, with those on the path. Other atoms than those named may lie well off their sites.", "forms": {"A": {"r2SCAN_energy_eV": 0.0, "is": "N 0.4 Å from a site of O, with a displaced O atom 1.4 Å from it. Nearest to the guest are 1 O at 1.37 Å and 2 Ge at 1.82 Å."}, "B": {"r2SCAN_energy_eV": 0.32, "is": "N 0.5 Å from a site of O, with a displaced O atom 1.4 Å from it. Nearest to the guest are 1 O at 1.41 Å and 2 Ge at 1.83 Å."}, "C": {"r2SCAN_energy_eV": 0.48, "is": "N on a site of O, with a displaced O atom 1.4 Å from it. Nearest to the guest are 1 O at 1.40 Å and 3 Ge at 1.93 to 1.98 Å."}, "D": {"r2SCAN_energy_eV": 1.08, "is": "N on a site of O, with a displaced O atom 2.6 Å from it. Nearest to the guest are 3 Ge at 1.82 to 1.83 Å."}, "E": {"r2SCAN_energy_eV": 1.08, "is": "N on a site of O, with a displaced O atom 2.8 Å from it. Nearest to the guest are 3 Ge at 1.81 to 1.83 Å."}}, "hops": [{"hop": 1, "between": ["B", "A"], "largest_moves": "O by 0.9 Å and N by 0.6 Å", "r2SCAN_energies_along_it_eV": [0.32, 0.58, 1.03, 0.32, 0.0]}, {"hop": 2, "between": ["B", "B"], "largest_moves": "N by 2.0 Å", "r2SCAN_energies_along_it_eV": [0.32, 0.74, 1.6, 2.11, 0.84, 0.32], "is_the_highest": true}], "a_sequence_of_hops_that_repeats": [1, 2, 1], "at_the_highest_saddle": "Nearest to the guest are 1 Ge at 1.77 Å, 2 O at 1.81 to 1.84 Å and 1 Ge at 2.00 Å."}, "r2SCAN_as_relaxed_by_sites_in_the_supercell_eV": {"96": 2.09, "288": 2.11, "96, for the larger cell's form and saddle": 2.09}, "structures": {"about": "The cells are the host's r²SCAN ones. The atoms are those within 4.5 Å of the guest, in Å from it, as r²SCAN relaxed them. The saddle needn't lie beside the lowest form.", "space_group": "P4_2/mnm (136)", "conventional_cell_ang": [[4.41, 0.0, 0.0], [0.0, 4.41, 0.0], [0.0, 0.0, 2.87]], "supercell_ang": [[8.821, 8.821, 8.609], [8.821, -8.821, -8.609], [-8.821, 8.821, -8.609]], "lowest_form": ["N 0.00 0.00 0.00", "O 1.36 0.17 -0.01", "Ge -0.60 0.94 -1.44", "Ge -0.59 0.94 1.44", "O -1.48 1.86 0.00", "Ge 1.99 -1.46 0.00", "O -1.96 -0.44 -1.47", "O -1.96 -0.44 1.47", "O 0.96 -2.18 1.42", "O 0.96 -2.18 -1.42", "O 0.86 2.26 -1.43", "O 0.87 2.26 1.44", "O 0.40 0.03 -2.85", "O 0.40 0.03 2.85", "O -1.32 -2.66 0.00", "Ge -2.70 -1.32 0.00", "O 2.90 -0.65 1.55", "O 2.90 -0.65 -1.55", "Ge 1.75 3.05 0.00", "Ge 1.78 -1.31 -2.86", "Ge 1.78 -1.31 2.86", "O -1.35 1.75 -2.89", "O -1.34 1.75 2.89", "O 3.19 1.76 0.00", "Ge -0.43 -3.49 -1.43", "Ge -0.43 -3.49 1.43", "O -4.06 0.03 0.00", "O -1.30 -2.66 -2.86", "O -1.30 -2.66 2.86", "Ge -2.74 3.14 0.00", "Ge -2.71 -1.34 -2.87", "Ge -2.71 -1.34 2.87", "O 3.18 -2.79 0.00", "Ge 3.99 0.85 -1.44", "Ge 3.99 0.86 1.45", "O 0.41 -4.37 0.00", "Ge -0.44 0.85 -4.29", "Ge -0.44 0.85 4.29", "O -3.55 -2.21 -1.43", "O -3.55 -2.21 1.43", "O 0.39 4.43 0.00", "O -3.59 2.26 -1.46", "O -3.59 2.26 1.46"], "highest_saddle": ["N 0.00 0.00 0.00", "Ge -1.57 -0.27 0.76", "O -0.58 -1.39 -1.02", "O -0.27 1.53 0.99", "Ge 0.66 1.76 -0.69", "O 2.25 0.63 -0.76", "O -0.12 1.08 -2.28", "O 1.73 -1.73 0.68", "O -2.38 0.52 -0.79", "O -0.61 -1.18 2.21", "Ge -1.43 -0.29 -2.21", "Ge 0.83 -2.54 -0.78", "O 2.12 0.57 2.13", "Ge 2.98 -0.29 0.68", "Ge 0.87 2.03 2.20", "O 1.69 -1.66 -2.20", "O -2.35 0.55 2.19", "O -2.77 -1.66 0.69", "O 1.71 2.78 0.70", "Ge 0.77 -2.46 2.12", "O -0.57 3.27 -0.75", "O -0.07 -3.34 0.68", "Ge 3.01 -0.28 -2.19", "O -0.06 1.10 3.61", "O 1.61 2.75 -2.16", "Ge -1.39 -0.28 3.60", "O -0.57 -1.16 -3.67", "O -2.80 -1.63 -2.20", "O -2.76 2.77 0.71", "O 3.87 -1.14 -0.75", "O 0.01 -3.45 -2.23", "O -0.50 3.45 2.21", "Ge -3.63 1.92 -0.75", "Ge 0.79 1.94 -3.61", "O 2.15 0.57 -3.62", "O 1.65 -1.63 3.57", "O -2.30 0.55 -3.64", "Ge -1.40 4.12 0.71", "Ge -3.63 -2.50 -0.76", "Ge 0.79 -2.49 -3.63", "O 2.15 -3.87 -0.75", "O -2.77 2.78 -2.19"]}, "warnings_in_any_run_including_those_set_aside": {"cutoff_below_recommended": "The cutoff of 420 eV is below the recommended 500 eV.", "neb_end_point": "The first end point is at least 0.313 eV higher than another geometry on the same side of the energy maximum, so the barrier from this end point is underestimated.", "lost_moment": "An atom or the cell lost its initial magnetic moment."}, "run_times": ["a first look at one charge, with several r²SCAN relaxations side by side, in our DFT code (97 atoms): 283 s on 16 vCPUs (AMD EPYC).", "a stretch of the search, which is many r²SCAN relaxations and elastic bands, in our DFT code, 3 runs (97 to 289 atoms): 2,320 to 6,397 s each on 16 vCPUs (AMD EPYC).", "r²SCAN single point, in our DFT code, 2 runs (97 atoms): 18 to 24 s each on 16 vCPUs (AMD EPYC).", "r²SCAN single point, at the higher cutoff and on the finer mesh, in our DFT code, 2 runs (289 atoms): 351 to 390 s each on 16 vCPUs (AMD EPYC).", "relaxations in r²SCAN and then in HSE06, in our DFT code (97 atoms): 100 s on 16 vCPUs (AMD EPYC).", "elastic bands in r²SCAN and then in HSE06, with their ends' relaxations, in our DFT code (97 atoms): 421 s on 16 vCPUs (AMD EPYC).", "HSE06 single point, in our DFT code (97 atoms): 66 s on 16 vCPUs (AMD EPYC).", "r²SCAN single points that test a closed shell against spin-polarised states, in our DFT code (289 atoms): 697 s on 16 vCPUs (AMD EPYC).", "r²SCAN and HSE06 single points that test a closed shell against spin-polarised states, in our DFT code, 2 runs (97 atoms): 169 to 191 s each on 16 vCPUs (AMD EPYC)."]}